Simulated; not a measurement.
{"formula": "Sc6SnGe2Te3", "space_group": "C2/m", "property": "Bader charges", "method": {"name": "r²SCAN, with Bader's analysis of the density", "program": "our DFT code", "known_error": "In our tests on over 100 crystals, our DFT code's and VASP's mean charges of an element differed by 0.01 e in the median, and by about 0.3 e at most, in perchlorates, where our DFT code's match a calculation with all the electrons."}, "notes": ["Sites are numbered by element in the order of the structure's list, and are given only where an element's atoms differ by 0.05 e or more.", "A Bader charge is not an oxidation state: in a salt it's usually smaller, and in an alloy it also counts how the atoms share the space.", "Our own script averages the atoms' charges, and gives any maximum of the density on a bond between two like atoms of a non-metal or metalloid to those atoms.", "Electrons between the atoms, as in an electride, count as an atom's unless the density has a maximum there.", "The values leave out spin–orbit coupling."], "values": {"mean_charges_e": {"Sc": 1.58, "Sn": -1.68, "Ge": -1.93, "Te": -1.32}, "charges_of_unlike_sites_e": {"Sc1": 1.59, "Sc2": 1.6, "Sc3": 1.55}, "mean_basin_volumes_Å3": {"Sc": 12.2, "Sn": 37.0, "Ge": 33.0, "Te": 38.1}}, "structure": {"cell": {"a": 17.906, "b": 4.05, "c": 8.257, "beta": 104.11}, "sites": [["Sc", "4i", 0.1664, 0, 0.1099], ["Sc", "4i", 0.1753, 0, 0.5658], ["Sc", "4i", 0.49, 0, 0.7507], ["Sn", "2a", 0, 0, 0], ["Ge", "4i", 0.3322, 0, 0.6637], ["Te", "2c", 0, 0, 0.5], ["Te", "4i", 0.3353, 0, 0.167]], "relaxed_in": "r²SCAN", "starting_structure": "a calculated one from the Alexandria database"}, "ground_state": {"method": "r²SCAN", "program": "our DFT code", "energy_above_hull_meV_per_atom": 33, "magnetic_order": "none"}, "run_times": {"this_property": ["Our DFT code, r²SCAN single point with Bader charges (12 atoms, 288 k-points): 16 s on 16 vCPUs (AMD EPYC)."]}}